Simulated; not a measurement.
{"formula": "Cs2Mg2Po3", "space_group": "C2/m", "property": "effective masses", "method": {"name": "r²SCAN+rVV10 without spin–orbit coupling or phonons, as the bare bands' conductivity masses, averaged over each edge's carriers at 300 K", "program": "The DFT code and BoltzTraP2 26.3.1", "known_error": "Without spin–orbit coupling, masses in compounds of Tl, Pb, Bi, Po or At can be far off, and in our tests on two lead chalcogenides were about four times the measured ones or more."}, "notes": ["A carrier's mass is the harmonic mean over directions.", "The distance to the next band is the least at one k-point, among the states within 0.1 eV of the edge.", "Spin–orbit coupling on its heavy atoms can change the masses markedly.", "Coordinates of k are in the reciprocal axes of the conventional cell.", "The remaining notes are on the crystal's structure and ground state.", "Nearly all the compounds of Po from which the hull is built are copies of like elements' compounds, so a missing competing phase is likelier than usual.", "Without spin–orbit coupling, the gap in r²SCAN+rVV10 of a compound of Pb, Bi or Po can be far wider than the real one, as it is in PbTe and Bi₂Te₃.", "With spin–orbit coupling a gap in r²SCAN+rVV10 is usually too narrow, so it needn't be nearer the real one than the gap without."], "structure": {"cell": {"a": 15.635, "b": 4.768, "c": 9.59, "beta": 123.39}, "sites": [["Cs", "4i", 0.4345, 0, 0.6515], ["Mg", "4i", 0.1965, 0, 0.0666], ["Po", "2a", 0, 0, 0], ["Po", "4i", 0.1851, 0, 0.7503]], "relaxed_in": "r²SCAN+rVV10", "starting_structure": "a guess, made by putting other elements into another crystal's structure, with its cell estimated from like compounds, by learned potentials and a fit to DFT's volumes"}, "values": {"electron_mass_mₑ": 0.2, "electron_masses_by_direction_mₑ": {"along a": 0.19, "along b": 0.19, "normal to the ab plane": 0.23}, "electron_density_of_states_mass_mₑ": 0.19, "effective_density_of_conduction_states_at_300_K_per_cm3": 2.1e+18, "conduction_bottom_at": "Γ", "distance_to_the_next_conduction_band_eV": 1.0, "hole_mass_mₑ": 1.1, "hole_masses_by_direction_mₑ": {"along b": 0.43, "at 19° from the normal to the bc plane": 4.4, "at 19° from c": 7.4}, "hole_density_of_states_mass_mₑ": 1.9, "effective_density_of_valence_states_at_300_K_per_cm3": 6.5e+19, "valence_top_at": "zone-boundary point k = (1, 0, −0.5)", "distance_to_the_next_valence_band_eV": 0.39}, "ground_state": {"method": "r²SCAN+rVV10", "program": "dft", "energy_above_hull_meV_per_atom": 45, "magnetic_order": "none"}, "run_times": {"this_property": ["r²SCAN+rVV10 single point with band energies (7 atoms, 36 k-points, bands at 58 k-points): 60 s on 4 vCPUs (Intel Xeon).", "r²SCAN+rVV10 single point with band energies, 5 runs (7 atoms, 36 k-points): from 16 s (bands at 122 k-points) to 43 s (bands at 320 k-points) on 16 vCPUs (Intel Xeon), summing to 2.3 min.", "BoltzTraP2, band interpolation and Boltzmann transport (7 atoms, 3 bands, 580 irreducible k-points): 23 s on 4 vCPUs (AMD EPYC).", "Together these used 43 vCPU-minutes."]}}